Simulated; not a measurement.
{"formula": "TaNb3C2As2", "space_group": "P3m1", "property": "relaxed structure and formation energy", "method": {"name": "r²SCAN", "program": "dft", "known_error": "On compounds other than oxides and halides in our tests, it missed measured formation enthalpies by 0.06 eV per atom and volumes by 1.6% on average. Its competing phases and elements may have used any of our builds. Put on one zero, their energies agreed within 0.13 meV per atom in nine of ten, but about one magnetic run in fifty ended in another state."}, "notes": ["A learned potential took the relaxation's first steps, and DFT finished it. No distortion of lower symmetry was looked for, except any that an order of spins or orbitals brings, so the crystal may be unstable against one.", "The values with spin–orbit coupling rest on a further run, with no atom moved. All the others leave it out.", "The hull is built from a list of measured and predicted phases of these elements, in the same method. Most of those were relaxed by a learned potential and then loosely by DFT, which in a few left the potential's cell as it was.", "In our tests the cohesive energies of 22 transition metals missed by 0.4 eV per atom on average, and a compound carries its elements' errors in proportion.", "The states at the Fermi level are averaged over about 0.1 eV.", "A label such as Nb1 counts that element's sites, in the structure's order.", "The formation energy is relative to bcc Ta, bcc Nb, graphite and black As (not its usual form).", "Our list of phases has no other structure of this formula, so none was compared."], "structure": {"cell": {"a": 3.34, "c": 11.866}, "sites": [["Ta", "1a", 0, 0, 0], ["Nb", "1a", 0, 0, 0.3113], ["Nb", "1b", "1/3", "2/3", 0.5001], ["Nb", "1b", "1/3", "2/3", 0.8119], ["C", "1c", "2/3", "1/3", 0.4056], ["C", "1c", "2/3", "1/3", 0.9084], ["As", "1a", 0, 0, 0.656], ["As", "1b", "1/3", "2/3", 0.1548]], "relaxed_in": "r²SCAN", "before_relaxation": {"source": "a calculated one from the Open Quantum Materials Database", "space_group": "P3m1", "cell": {"a": 3.34, "c": 12.022}, "sites": [["Ta", "1a", 0, 0, 0], ["Nb", "1a", 0, 0, 0.3114], ["Nb", "1b", "1/3", "2/3", 0.5005], ["Nb", "1b", "1/3", "2/3", 0.8117], ["C", "1c", "2/3", "1/3", 0.4059], ["C", "1c", "2/3", "1/3", 0.9085], ["As", "1a", 0, 0, 0.6561], ["As", "1b", "1/3", "2/3", 0.1549]]}}, "values": {"formation_energy_eV_per_atom": -0.734, "energy_above_hull_meV_per_atom": 24, "cohesive_energy_eV_per_atom": 6.76, "band_gap_eV": 0.0, "states_at_fermi_level_per_eV_per_atom": 0.33, "unenhanced_sommerfeld_coefficient_mJ_per_K2_per_mol_of_atoms": 0.77, "density_g_per_cm3": 9.18, "volume_Å3_per_atom": 14.33, "magnetic_order": "none", "formation_energy_with_spin_orbit_eV_per_atom": -0.733, "band_gap_with_spin_orbit_eV": 0.0, "states_at_fermi_level_with_spin_orbit_per_eV_per_atom": 0.33, "dimensions_of_bonding": 3, "is_polar": true, "nearest_neighbours_Å": {"Ta–C": 2.21, "Nb–C": 2.23, "Ta–As": 2.66, "Nb–As": 2.67}, "neighbours": {"Ta": "3 C at 2.21 Å, 3 As at 2.66 Å, 3 Nb at 2.95 Å and 6 Ta at 3.34 Å [TaC₃As₃ octahedron, angles 78 to 98°]", "Nb1 and Nb2": "3 C at 2.23 Å, 3 As at 2.67 to 2.68 Å and 9 Nb (3 at 2.96 and 6 at 3.34 Å) [NbC₃As₃ octahedron, angles 77 to 97°]", "Nb3": "3 C at 2.24 Å, 3 As at 2.67 Å, 3 Ta at 2.95 Å and 6 Nb at 3.34 Å [NbC₃As₃ octahedron, angles 77 to 96°]", "C1": "6 Nb at 2.23 Å", "C2": "3 Ta at 2.21 Å and 3 Nb at 2.24 Å", "As1": "6 Nb at 2.67 Å", "As2": "3 Ta at 2.66 Å and 3 Nb at 2.68 Å"}, "lowest_mixture_of_other_formulas": [{"formula": "Nb3CAs2", "space_group": "P6_3/mmc", "share_of_atoms": 0.75, "formation_energy_eV_per_atom": -0.782, "structure_is_from": "our own calculations"}, {"formula": "TaC", "space_group": "Fm-3m", "share_of_atoms": 0.25, "formation_energy_eV_per_atom": -0.688, "structure_is_from": "the Materials Project"}], "energy_above_that_mixture_meV_per_atom": 24}, "notes_on_the_results": {"notes": ["Through its 3 C and 3 As, Ta shares a face with 1 Nb, edges with 6 Ta and 3 Nb, and corners with 9 Nb. Through its 3 C and 3 As, Nb1 shares a face with 1 Ta, edges with 9 Nb, and corners with 6 Ta and 3 Nb (Nb–C–Nb 180°). Through its 3 C and 3 As, Nb2 shares a face with 1 Nb, edges with 9 Nb, and corners with 9 Nb (Nb–C/As–Nb 138 to 180°). Through its 3 C and 3 As, Nb3 shares a face with 1 Nb, edges with 3 Ta and 6 Nb, and corners with 3 Ta and 6 Nb (Nb–As–Nb 138°).", "No lower state came from starting with parallel spins."]}, "run_times": {"relaxation_and_ground_state": ["The learned potential PET-MAD, first guess at the structure, which DFT may not use (8 atoms): 12 s on 4 vCPUs (Intel Xeon).", "r²SCAN single point, 5 runs (8 atoms): from 10 s (324 k-points, light settings) to 17 s (972 k-points) on 4 vCPUs (AMD EPYC), summing to 63 s.", "r²SCAN relaxation (8 atoms, 450 k-points, 5 steps): 15 s on 16 vCPUs (AMD EPYC).", "r²SCAN single point with band energies (8 atoms, 576 k-points, bands at 230 k-points): 11 s on 16 vCPUs (AMD EPYC).", "r²SCAN single point with density of states (8 atoms, 225 k-points, 1,800-point k-mesh for the density of states): 22 s on 4 vCPUs (AMD EPYC).", "r²SCAN+SOC single point with density of states (8 atoms, 225 k-points, 1,800-point k-mesh for the density of states): 20 s on 16 vCPUs (AMD EPYC).", "Together these used 19 vCPU-minutes."]}}